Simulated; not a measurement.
{"formula": "Fr2Np2O7", "space_group": "C2/m", "property": "relaxed structure and formation energy", "method": {"name": "r²SCAN+U (U = 1 eV on Np)", "program": "dft", "known_error": "On 18 oxides and halides of Np and Pu in our tests, each left out of the fit of its elements' energies, it missed measured formation enthalpies by 0.04 eV per atom on average, but, partly against estimated enthalpies, it put some halides 0.05 to 0.27 too low."}, "notes": ["DFT took every step of the relaxation. No distortion of lower symmetry was looked for, except any that an order of spins or orbitals brings, so the crystal may be unstable against one.", "The values with spin–orbit coupling rest on a further run, with no atom moved and the spins started along c. All the others leave it out.", "The hull is built from a list of measured and predicted phases of these elements, in the same method. Most of those were relaxed by a learned potential and then loosely by DFT, which in a few left the potential's cell as it was.", "The energies of the metals with a U, and of O₂, F₂ and Cl₂, each have a shift that is fitted to measured formation enthalpies.", "A label such as O1 counts that element's sites, in the structure's order.", "The formation energy is relative to bcc Fr (a calculated form, as the solid has never been made), Np's fitted energy and O₂'s fitted energy.", "Our list of phases has no other structure of this formula, so none was compared.", "Nearly all the compounds of Fr from which the hull is built are copies of like elements' compounds, so a missing competing phase is likelier than usual.", "The moments on neptunium are the spins alone, without the orbital moment, which opposes the spin and is usually as large or larger. The real moments on neptunium, and their order, may be quite different, or they may vanish.", "Francium and neptunium have no stable isotopes, so this crystal is radioactive.", "The formation energy isn't corrected for spin–orbit coupling.", "In our tests on NpO₂ and PuO₂, the gap in r²SCAN+U was 0.9 to 1.4 eV too narrow (against the measured gaps in McCleskey et al., J. Appl. Phys. 113, 013515, 2013).", "With spin–orbit coupling a gap in r²SCAN+U is usually too narrow, so it needn't be nearer the real one than the gap without.", "r²SCAN+U can choose the wrong magnetic order, or give one to a crystal that really has none."], "caution": "Some of these results are doubtful; see the notes after them.", "structure": {"cell": {"a": 14.343, "b": 4.397, "c": 7.664, "beta": 113.74}, "sites": [["Fr", "4i", 0.4005, 0, 0.6032], ["Np", "4i", 0.1492, 0, 0.991], ["O", "2a", 0, 0, 0], ["O", "4i", 0.093, 0, 0.7311], ["O", "4i", 0.2044, 0, 0.2507], ["O", "4i", 0.3109, 0, 0.0027]], "relaxed_in": "r²SCAN+U (U = 1 eV on Np)", "before_relaxation": {"source": "a guess, made by putting other elements into another crystal's structure, with its cell estimated from like compounds, by learned potentials and a fit to DFT's volumes", "space_group": "C2/m", "cell": {"a": 14.494, "b": 4.375, "c": 7.692, "beta": 113.03}, "sites": [["Fr", "4i", 0.3997, 0, 0.5948], ["Np", "4i", 0.1487, 0, 0.9921], ["O", "2a", 0, 0, 0], ["O", "4i", 0.0923, 0, 0.7281], ["O", "4i", 0.2024, 0, 0.2561], ["O", "4i", 0.3109, 0, 0.0026]]}}, "values": {"formation_energy_eV_per_atom": -2.738, "energy_above_hull_meV_per_atom": 0, "band_gap_eV": 1.76, "gap_is_direct": true, "least_direct_gap_eV": 1.76, "density_g_per_cm3": 7.75, "volume_Å3_per_atom": 20.11, "magnetic_order": "antiferromagnetic", "kind_of_order_is_decided_in_this_method": true, "net_moment_μB_per_formula_unit": 0.0, "band_gap_with_spin_orbit_eV": 1.21, "dimensions_of_bonding": 3, "is_polar": false, "nearest_neighbours_Å": {"Np–O": 1.82, "Fr–O": 3.01}, "neighbours": {"Fr": "9 O at 3.01 to 3.55 Å [1 more O at 3.77 Å]", "Np": "6 O (2 at 1.82 and 4 at 2.17 to 2.28 Å, the nearest two 180° apart) [NpO₆ octahedron, uneven bonds, angles 76 to 104°]", "O1": "2 Np at 2.17 Å (180° apart) and 4 Fr at 3.55 Å", "O2": "1 Np at 1.82 Å and 4 Fr (2 at 3.35 and 2 at 3.41 Å)", "O3": "1 Np at 1.82 Å and 3 Fr (1 at 3.01 and 2 at 3.12 Å)", "O4": "3 Np (2 at 2.27 and 1 at 2.28 Å)"}, "shortest_distances_of_other_pairs_Å": {"Np–Np": 3.59, "Fr–Fr": 3.78}, "lowest_mixture_of_other_formulas": [{"formula": "FrNp2O6", "space_group": "C2/m", "share_of_atoms": 0.409, "formation_energy_eV_per_atom": -2.94, "structure_is_by_analogy": true}, {"formula": "Fr2NpO4", "space_group": "I4/mmm", "share_of_atoms": 0.318, "formation_energy_eV_per_atom": -2.589, "structure_is_by_analogy": true}, {"formula": "FrNpO4", "space_group": "P4/mmm", "share_of_atoms": 0.273, "formation_energy_eV_per_atom": -2.494, "structure_is_by_analogy": true}], "energy_above_that_mixture_meV_per_atom": -31}, "notes_on_the_results": {"notes": ["Through its 6 O, Np shares edges with 2 Np, and corners with 3 Np (Np–O–Np 152 to 180°). That count leaves out Fr.", "The relaxed crystal is itself among the listed phases, one built by analogy with a form of Cs₂U₂O₇.", "Occupations of the f shells' natural orbitals, out of 1 for each spin, with U = 1 eV on Np: Np, majority 1.00, 0.58, 0.28, 0.25, 0.15, 0.13, 0.08 and minority 0.53, 0.23, 0.22, 0.12, 0.10, 0.08, 0.01. These 5f orbitals are found without spin–orbit coupling, which would mix them, so the real states are combinations of them.", "The electrons with a U may settle in several states, and this is the lowest that a search found in this cell.", "The band gap is direct, at the zone-boundary point k = (0, 0, 0.5). The conduction bands are as low at a point near k = (0, 0.07, 0.17), to within 0.01 eV. Here k is in the reciprocal axes of the conventional cell."]}, "run_times": {"relaxation_and_ground_state": ["r²SCAN+U single point, 12 runs: from 32 s (11 atoms, 24 k-points, spin-polarised, light settings) to 91 s (22 atoms, 24 k-points, spin-polarised, light settings) on 4 vCPUs (Intel Xeon), summing to 12 min.", "r²SCAN+U single point, 11 runs (spin-polarised): from 17 s (22 atoms, 36 k-points, light settings) to 97 s (11 atoms, 200 k-points) on 16 vCPUs, summing to 7.2 min.", "r²SCAN+U search for the lowest filling of the orbitals, 2 runs (11 atoms, 16 k-points, spin-polarised, light settings): 21 to 28 s each on 4 vCPUs (Intel Xeon).", "r²SCAN+U relaxation (11 atoms, 48 k-points, spin-polarised, 8 steps): 1.9 min on 16 vCPUs (Intel Xeon).", "r²SCAN+U single point with band energies, 2 runs (11 atoms, 200 k-points, spin-polarised): 68 s (bands at 43 k-points) and 2.7 min (bands at 111 k-points) on 16 vCPUs (Intel Xeon).", "r²SCAN+U single point with band energies (11 atoms, 36 k-points, bands at 11 k-points, spin-polarised): 99 s on 4 vCPUs (Intel Xeon).", "r²SCAN+U+SOC single point with band energies, 2 runs (11 atoms, 36 k-points): 62 s (bands at 11 k-points) and 12 min (with a search for the band edges over many further k-points) on 16 vCPUs.", "Together these used 8.0 vCPU-hours."]}}